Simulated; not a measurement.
{"formula": "Ta3Ru5", "space_group": "Cmmm", "property": "Mössbauer parameters", "of": {"nucleus": "99Ru"}, "method": {"name": "r²SCAN", "program": "dft", "known_error": "In our tests its isomer shifts missed 11 measured ones by 0.06 mm/s on average, of a range of 1.9."}, "notes": ["The parameters are for atoms at rest. Velocities are for the γ ray of 89.4 keV. The coupling is eQVzz, for the excited level's tabulated quadrupole moment Q of +231 mb (Stone, IAEA, INDC(NDS)-0833, 2021). A site's number counts its element's sites in the structure's order.", "The isomer shift is against Ru metal, from the density at the nucleus by a straight line that is fitted to the measured shifts of 11 sites. Four of those are complex ions, which we calculated in salts of our own choice. We haven't compared this nucleus's calculated couplings with measured ones.", "Spin–orbit coupling is left out, which can move the gradients at and beside Ta. In our tests it moved some heavy elements' by next to nothing, and Bi's in Bi₂Se₃ by over half.", "Where the asymmetry is near 1, the signs and Vzz's axis say little."], "values": {"sites": {"Ru1": {"isomer_shift_mm_per_s": -0.05, "quadrupole_coupling_mm_per_s": 0.29, "Vzz_1e21_V_per_m2": 3.69, "asymmetry": 0.01, "Vzz_axis": "along c"}, "Ru2": {"isomer_shift_mm_per_s": 0.0, "quadrupole_coupling_mm_per_s": 0.55, "Vzz_1e21_V_per_m2": 7.1, "asymmetry": 0.67, "Vzz_axis": "at 36° to its shortest bond (to Ta)"}, "Ru3": {"isomer_shift_mm_per_s": -0.06, "quadrupole_coupling_mm_per_s": -0.14, "Vzz_1e21_V_per_m2": -1.76, "asymmetry": 0.88, "Vzz_axis": "along c"}}, "mean_isomer_shift_mm_per_s": -0.03}, "structure": {"cell": {"a": 6.996, "b": 8.306, "c": 4.179}, "sites": [["Ta", "2a", 0, 0, 0], ["Ta", "4j", 0, 0.2877, 0.5], ["Ru", "2b", 0.5, 0, 0], ["Ru", "4e", 0.25, 0.25, 0], ["Ru", "4h", 0.217, 0, 0.5]], "relaxed_in": "r²SCAN", "starting_structure": "a calculated one from the Alexandria database"}, "ground_state": {"method": "r²SCAN", "program": "dft", "energy_above_hull_meV_per_atom": 39, "magnetic_order": "none"}, "notes_on_the_results": {"notes": ["By Löwdin's projections, Ru1's d orbitals hold 7.27 electrons, and dxy + dx²−y² − (dxz + dyz)/2 − dz² is +0.01, with z along the axis of Vzz; Ru2's d orbitals hold 7.34 electrons, and dxy + dx²−y² − (dxz + dyz)/2 − dz² is −0.02, with z along the axis of Vzz; Ru3's d orbitals hold 7.34 electrons, and dxy + dx²−y² − (dxz + dyz)/2 − dz² is −0.04, with z along the axis of Vzz. These counts move charge from anions to cations, so they compare only between sites with like neighbours, and to about 0.03 electron. A positive imbalance makes Vzz more positive, but uneven p orbitals, which aren't counted, often outweigh it.", "The remaining notes are on the crystal's structure and ground state.", "The crystal lies 39 meV per atom above another structure of this formula, one built by analogy with a form of Ta₂Ru₅Ge, in space group Pbam."]}, "run_times": {"this_property": ["r²SCAN single point with electric field gradients, 2 runs (8 atoms): 16 s (1,584 k-points) and 24 s (3,240 k-points) on 16 vCPUs (AMD EPYC).", "r²SCAN single point (8 atoms, 720 k-points): 28 s on 4 vCPUs (AMD EPYC).", "Together these used 13 vCPU-minutes."]}}